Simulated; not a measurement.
{"formula": "NaGdCu6O8", "space_group": "Pm-3", "property": "effective masses", "method": {"name": "r²SCAN without spin–orbit coupling or phonons, as the bare bands' conductivity masses, averaged over each edge's carriers at 300 K", "program": "The DFT code and BoltzTraP2 26.3.1", "known_error": "We have no test on magnets, whose masses depend strongly on the functional."}, "notes": ["The distance to the next band is the least at one k-point, among the states within 0.1 eV of the edge.", "The masses are averaged over magnetic domains.", "Spin–orbit coupling on its heavy atoms can change the masses markedly.", "The moments are held in their order, which a real crystal may have lost at 300 K. Another order, even of nearly the same energy, can halve or double a heavy mass.", "The remaining notes are on the crystal's structure and ground state.", "r²SCAN binds monovalent Cu in oxides too weakly against divalent Cu and the metal, by about 0.1 eV for each Cu atom in our test against measurement. So it makes Cu₂O unstable against CuO and Cu, though the real one is stable.", "r²SCAN can choose the wrong magnetic order, or give one to a crystal that really has none."], "caution": "Some of these results are doubtful; see the notes after them.", "structure": {"cell": {"a": 5.543}, "sites": [["Na", "1a", 0, 0, 0], ["Gd", "1b", 0.5, 0.5, 0.5], ["Cu", "6f", 0.2423, 0, 0.5], ["O", "8i", 0.2527, 0.2527, 0.2527]], "relaxed_in": "r²SCAN", "starting_structure": "a calculated one, made by putting other elements into a structure from the Materials Project or the Crystallography Open Database and relaxing it with the learned potential PET-OMat"}, "values": {"electron_mass_mₑ": 1.4, "electron_density_of_states_mass_mₑ": 2.0, "effective_density_of_conduction_states_at_300_K_per_cm3": 6.9e+19, "distance_to_the_next_conduction_band_of_its_spin_eV": 0.41, "hole_mass_mₑ": 2.2, "hole_density_of_states_mass_mₑ": 6.0, "effective_density_of_valence_states_at_300_K_per_cm3": 3.7e+20, "distance_to_the_next_valence_band_of_its_spin_eV": 0.0}, "ground_state": {"method": "r²SCAN", "program": "dft", "energy_above_hull_meV_per_atom": 17, "magnetic_order": "antiferromagnetic"}, "notes_on_the_results": {"notes": ["The gap of these bands, 0.12 eV, is well under HSE06's, 2.32, but HSE06 can overstate the gaps of such compounds, so either may be the nearer.", "The magnetic cell is twice as large as the crystal's primitive cell. That folds the bands, so the next band can be the same one, brought from another wavevector.", "The remaining notes are on the crystal's structure and ground state.", "In its magnetic order, a distortion shifts atoms by up to 0.02 Å, which is averaged out in the structure that is given.", "Without a U, the gap in r²SCAN of a compound with moments on an open d shell can be several times too narrow."]}, "run_times": {"this_property": ["r²SCAN single point with band energies, 11 runs (32 atoms, 135 k-points, spin-polarised): from 43 s (bands at 1 k-point) to 7.3 min (bands at 160 k-points) on 16 vCPUs (Intel Xeon), summing to 39 min.", "BoltzTraP2, band interpolation and Boltzmann transport (32 atoms, 12 bands, 613 irreducible k-points): 21 s on 4 vCPUs (AMD EPYC).", "Together these used 11 vCPU-hours."]}}